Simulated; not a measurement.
{"formula": "K2CaZr(C2O4)4·8H2O", "space_group": "I-4", "property": "piezoelectric response", "method": {"name": "r²SCAN+rVV10, from the Berry phases and stresses of strained cells, the Born charges and the vibrations at Γ, at 0 K, with the response to a field in r²SCAN", "program": "dft", "known_error": "In our tests of r²SCAN on three crystals like wurtzite, d₃₃ was 2 to 20% from the measured one, and a soft crystal's coefficients, or those whose electrons' and atoms' parts largely cancel, can be much further off."}, "notes": ["The coefficients are the independent ones of one domain, in Voigt's notation, with x along a and y in the plane of a and b. e is for a held strain, and d for a free crystal. Both change sign in the inverted crystal.", "The remaining notes are on the crystal's structure and ground state.", "The gap in r²SCAN+rVV10 is typically 20 to 30% too narrow, by our tests."], "structure": {"cell": {"a": 11.294, "c": 8.66}, "sites": [["K", "2a", 0, 0, 0], ["K", "2c", 0, 0.5, 0.25], ["Ca", "2b", 0, 0, 0.5], ["Zr", "2d", 0, 0.5, 0.75], ["H", "8g", 0.0911, 0.2459, 0.2624], ["H", "8g", 0.0917, 0.7413, 0.9906], ["H", "8g", 0.1684, 0.7499, 0.1394], ["H", "8g", 0.1678, 0.2509, 0.1123], ["C", "8g", 0.0015, 0.2782, 0.5465], ["C", "8g", 0.0072, 0.7685, 0.7122], ["O", "8g", 0.0035, 0.2062, 0.4386], ["O", "8g", 0.005, 0.687, 0.8154], ["O", "8g", 0.0066, 0.3899, 0.5367], ["O", "8g", 0.016, 0.8755, 0.7341], ["O", "8g", 0.1469, 0.2951, 0.2057], ["O", "8g", 0.1478, 0.792, 0.044]], "relaxed_in": "r²SCAN+rVV10", "starting_structure": "a measured one from the Crystallography Open Database"}, "values": {"largest_longitudinal_e_C_per_m2": null, "largest_longitudinal_d_pC_per_N": null, "largest_shear_d_pC_per_N": null, "size_of_hydrostatic_d_pC_per_N": null, "largest_longitudinal_g_mV_m_per_N": null, "largest_thickness_coupling_k2_percent": null, "largest_shear_thickness_coupling_k2_percent": null, "largest_clamped_film_e31f_C_per_m2": null, "largest_harvesting_figure_GPa": null, "e_C_per_m2": null, "d_pC_per_N": null}, "ground_state": {"method": "r²SCAN+rVV10", "program": "dft", "energy_above_hull_meV_per_atom": 35, "magnetic_order": "none"}, "notes_on_the_results": {"notes": ["No reliable coefficients were found. With the atoms free, the lowest eigenvalue of the elastic constants, which counts a shear's constant twice, is −0.9 GPa. That rests on the vibration at 61 cm⁻¹, a small error in which would change it greatly, so the calculation can't tell whether the crystal is mechanically stable. The lowest eigenvalue belongs to the strain ε₆, with x along a and y in the plane of a and b. What the strained cells gave in r²SCAN+rVV10 follows. Those numbers are for a cell that is held in this shape, and don't count as results. Elastic constants, with the atoms free and no field: C₁₁ = 86.4, C₁₂ = 18.6, C₁₃ = 16.9, C₃₃ = 40.9, C₄₄ = 12.0, C₆₆ = −0.2 and C₁₆ = −2.9 GPa. Piezoelectric stress coefficients, with x along a and y in the plane of a and b: e₁₄ = 0.03, e₁₅ = 0.01, e₃₁ = 0.02 and e₃₆ = 0.00 C/m²."]}, "run_times": {"this_property": ["r²SCAN+rVV10 finite-difference Γ-point phonons with their ground state (52 atoms, 3×3×3 k-mesh): 27 min on 16 vCPUs (Intel Xeon).", "r²SCAN DFPT permittivity and Born charges with their ground state (52 atoms, 3×3×3 k-mesh, further k-points of its own for the field's response): 12 s on 16 vCPUs (AMD EPYC).", "r²SCAN+rVV10 single point with Berry-phase polarisation, 5 runs (52 atoms, 3×3×3 k-mesh): 13 to 26 s each on 16 vCPUs (Intel Xeon), summing to 90 s.", "Together these used 7.6 vCPU-hours."]}}